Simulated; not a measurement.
{"formula": "BaPd2Ge3", "space_group": "Cmcm", "property": "optical response and colour of a metal", "method": {"name": "r²SCAN", "program": "dft", "known_error": "In our tests on 21 metals, its reflectance near 633 nm missed the measured one by 4 percentage points in the median, but by 19 to 28 in copper, TiN and AuAl₂, and in an earlier test by 38 in VN."}, "notes": ["The spectrum is that of independent particles, without local fields or spin–orbit coupling. The free electrons' damping isn't calculated, but taken as 0.1 eV. The transitions between bands are smeared by 0.1 eV, and their lifetimes, which would smooth peaks and dips, are left out.", "A reflectance is a flat surface's at normal incidence, and the colour is that of its mirror reflection in daylight. They and ε are means over polarisations. The film is free-standing and has that mean ε, and the sunlight is AM1.5G. The sphere is far smaller than the wavelength, and a value for a range is a mean over photon energy.", "The lowest plasmon is taken as the first energy at which ε₁ rises through zero with an ε₂ under 2, or under 5 if that zero is sharp. The strongest peak of energy loss can lie far higher. Over 8 eV ε₁ often grazes zero, so the plasmon can be many eV wide, and another zero could have counted. Its energy hasn't been tested against measurement."], "structure": {"cell": {"a": 8.335, "b": 9.901, "c": 6.348}, "sites": [["Ba", "4c", 0, 0.2021, 0.25], ["Pd", "8e", 0.3267, 0, 0], ["Ge", "4c", 0, 0.6355, 0.25], ["Ge", "8g", 0.148, 0.8822, 0.25]], "relaxed_in": "r²SCAN", "starting_structure": "a calculated one from the Alexandria database"}, "values": {"unscreened_plasma_energy_of_free_electrons_eV": 3.32, "least_unscreened_plasma_energy_over_polarisations_eV": 3.11, "polarisation_of_plasmon_and_onset": "none, as they are those of the mean ε", "lowest_plasmon_eV": 12.61, "interband_onset_eV": null, "reflectance_percent": {"450 nm": 46, "550 nm": 52, "633 nm": 55, "650 nm": 56}, "permittivity_at_633_nm": {"ε1": -3.9, "ε2": 13}, "interband_ε2": {"0.5 eV": 66, "0.75 eV": 58, "1 eV": 42, "1.25 eV": 28, "1.5 eV": 21, "2 eV": 13, "3 eV": 10, "5 eV": 6.7}, "plasmonic_quality_−ε1/ε2_at_633_nm": 0.3, "colour_CIELAB": {"L*": 77, "a*": 1, "b*": 6, "C*": 6}, "sunlight_absorbed_by_an_opaque_piece_percent": 40, "daylight_through_a_10_nm_film_percent": 35, "width_of_hyperbolic_range_eV": 0.0, "absorption_of_a_small_sphere_in_water_um2_per_um3": {"400 to 700 nm": 22, "700 to 1350 nm": 5.8}, "mean_interband_ε2_from_800_to_2500_nm": 42}, "ground_state": {"method": "r²SCAN", "program": "dft", "energy_above_hull_meV_per_atom": 91, "magnetic_order": "none"}, "notes_on_the_results": {"notes": ["The free electrons' plasma energy is 3.32 eV (3.4 along a, 3.1 along b and 3.4 along c). The mean ε₁ first rises through zero at 4.71 eV, but with an ε₂ of 6.3 that is too damped to count as a plasmon. The lowest zero that is sharp, or has little loss, is the plasmon at 12.61 eV.", "The mean ε₂ of the transitions between bands is already over 1 at 0.3 eV, the lowest energy that is looked at, so no onset is given. A clear window, in which it stays under 1 just above the plasmon, is looked for only where the plasmon lies under 5 eV.", "At 633 nm, by axis, ε is 2.9 + 14i along a, −10 + 14i along b and −4.3 + 11i along c. Depending on the polarisation, it reflects 44% along a, 66% along b and 54% along c, a contrast of 22 points.", "The absorption of a small sphere of it in water has no strong, clear peak between 0.5 and 5 eV, but rises to 65 μm² per μm³ by 5 eV. The sphere's plasmon needs ε₁ near −3.5 and a small ε₂.", "From 3.88 eV to 5.38 eV, ε₁ is negative for one polarisation and positive for another, and that is the widest of several such stretches. But to count as hyperbolic it has to be larger in size than ε₂ in both, and no such range is 0.05 eV wide. Within that stretch it comes nearest at 4.74 eV, where ε is −2.3 + 6.9i along a, 0.52 + 6.1i along b and 2.0 + 6.0i along c."]}, "run_times": {"this_property": ["r²SCAN single point with independent-particle optics (12 atoms, 240 k-points, 120-point k-mesh for the optics, 195 bands, k·p interpolation between the k-points): 4.0 min on 4 vCPUs (Intel Xeon)."]}}